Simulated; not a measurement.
{"formula": "Cr4RuRh", "space_group": "F-43m", "property": "orbital make-up of the electronic states", "method": {"name": "r²SCAN, with Löwdin's projections of the states", "program": "our DFT code", "known_error": "In our tests on 61 crystals, our DFT code and VASP agreed within 0.05 eV on a centre and 1 point on a share nine times in ten, but another choice of orbitals often changes a share by 10 to 60% of itself, and typically moves a centre by 0.1 eV, or by 0.3 for an early metal's d and 0.7 for a metal's p."}, "notes": ["Our DFT code projects the states on free atoms' orbitals, made orthogonal by Löwdin's method, and our own script averages over energy, so counts and shares are approximate.", "A shell's centre is the mean energy of the middle 80% of its filled states, over all its element's atoms, and its marks are the means around their 10% and 90% points. Its count includes its share of the bonds, so a formally empty shell has one too.", "Energies are from the Fermi level, and states are counted down to −12 eV, or −17 for Cr 3d. A shell may have gaps between its marks, so its centre is a mean and needn't be a level. Weight in a distant band can pull a mark far out, and the centre too.", "Densities of states are of both spins, and are converged to about 5%, except beside narrow peaks and in dips. Those at the Fermi level are averaged over about 0.1 eV, so beside a steep edge they take in its tail.", "The rest of the states lies in shells that aren't named, such as most elements' outer s, or in no orbital, as between the atoms. Most metals' empty p shells aren't projected on, so their neighbours' counts and shares take in part of that weight.", "The remaining notes are on the crystal's structure and ground state.", "r²SCAN puts the magnetic metals Cr, Fe and Co too low in energy beside many of their compounds, so one that has been made can seem unstable, most of all where that element is among its competing phases."], "caution": "The crystal's structure or ground state is in some doubt; see the notes after the results.", "structure": {"cell": {"a": 6.626}, "sites": [["Cr", "16e", 0.6253, 0.6253, 0.6253], ["Ru", "4a", 0, 0, 0], ["Rh", "4c", 0.25, 0.25, 0.25]], "relaxed_in": "r²SCAN", "starting_structure": "a calculated one from the Alexandria database"}, "values": {"filled_shells": {"Cr 3d": {"electrons_per_atom": 5.1, "centre_eV": -2.42, "lower_mark_eV": -4.6, "upper_mark_eV": -0.7}, "Ru 4d": {"electrons_per_atom": 7.2, "centre_eV": -2.8, "lower_mark_eV": -4.9, "upper_mark_eV": -0.8}, "Rh 4d": {"electrons_per_atom": 8.2, "centre_eV": -3.17, "lower_mark_eV": -4.9, "upper_mark_eV": -0.9}}, "states_at_the_fermi_level_per_eV_per_atom": 0.72, "mean_states_per_eV_per_atom_in_ranges_from_the_fermi_level": {"−1.5 to 0 eV": 1.11, "−0.3 to 0 eV": 0.73, "0 to 0.3 eV": 0.58, "0 to 1.5 eV": 1.25}, "shares_at_the_fermi_level_percent": {"Cr 3d": 68, "Rh 4d": 15, "Ru 4d": 13, "the rest": 4}, "states_at_the_fermi_level_per_eV_per_atom_of_its_element": {"Cr 3d": 0.74, "Ru 4d": 0.55, "Rh 4d": 0.64}}, "ground_state": {"method": "r²SCAN", "program": "our DFT code", "energy_above_hull_meV_per_atom": 224, "magnetic_order": "antiferromagnetic", "kind_of_order_is_decided_in_this_method": false}, "notes_on_the_results": {"notes": ["Within 1.5 eV of the Fermi level the density of states, per eV and atom and averaged over about 0.1 eV, is highest (2.17) at +1.25 eV. Within 1.5 eV of the Fermi level it is lowest (0.53) at +0.20 eV.", "The remaining notes are on the crystal's structure and ground state.", "The magnetic order is undecided, since the lowest states are too close to rank with confidence. DFT often gives a metal weak moments that the real one lacks, so this one's may not be real."]}, "run_times": {"this_property": ["Our DFT code, r²SCAN single point with density of states (6 atoms, 11×11×11 k-mesh, 20×20×20 k-mesh for the density of states, spin-polarised): 80 s on 16 vCPUs (AMD EPYC)."]}}